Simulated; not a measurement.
{"formula": "MgW4O12", "space_group": "P1", "property": "orbital make-up of the electronic states", "method": {"name": "r²SCAN+U (U = 3 eV on W), with Löwdin's projections of the states", "program": "our DFT code", "known_error": "In our tests on eleven compounds of Cr to Ni, VASP's U, which acts on other orbitals than our DFT code's, gave the d states 1 to 9 points more of the valence edge, in one made the lowest empty state another band's, and moved the d states' centre up by up to 0.4 eV and the anion's p down by up to 0.6 in the five where those were compared, while another choice of orbitals often changes a share by 10 to 60% of itself."}, "notes": ["Our DFT code projects the states on free atoms' orbitals, made orthogonal by Löwdin's method, and our own script averages over energy, so counts and shares are approximate.", "A shell's centre is the mean energy of the middle 80% of its filled states, over all its element's atoms, and its marks are the means around their 10% and 90% points. Its count includes its share of the bonds, so a formally empty shell has one too.", "What a shell has below the lowest energy that is counted, as in the 2s bands of N, O and F, is left out, so its count can be short.", "Energies are from the Fermi level, and states are counted down to −12 eV. A shell may have gaps between its marks, so its centre is a mean and needn't be a level. Weight in a distant band can pull a mark far out, and the centre too.", "The U lowers the filled states of the shell that it acts on and raises the empty ones, so these figures depend on its size.", "Densities of states are of both spins, and are converged to about 5%, except beside narrow peaks and in dips. Those at the Fermi level are averaged over about 0.1 eV, so beside a steep edge they take in its tail.", "The rest of the states lies in shells that aren't named, such as most elements' outer s, or in no orbital, as between the atoms. Most metals' empty p shells aren't projected on, so their neighbours' counts and shares take in part of that weight.", "These states are calculated without spin–orbit coupling, which would split W 5d.", "The remaining notes are on the crystal's structure and ground state.", "The magnetic orders were compared without spin–orbit coupling, which is strong on W, and can change which is lowest.", "r²SCAN+U can choose the wrong magnetic order, or give one to a crystal that really has none.", "A U can give moments to a compound with one d electron that really has none, as it does the metal SrVO₃, and VO₂, whose ions really pair."], "caution": "The crystal's structure or ground state is in some doubt; see the notes after the results.", "structure": {"cell": {"a": 7.53, "b": 7.425, "c": 8.438, "alpha": 89.91, "beta": 63.54, "gamma": 90.1}, "sites": [["Mg", "1a", 0.0205, 0.033, 0.0024], ["Mg", "1a", 0.5216, 0.9915, 0.9997], ["W", "1a", 0.135, 0.809, 0.2715], ["W", "1a", 0.1517, 0.3132, 0.2429], ["W", "1a", 0.3869, 0.7837, 0.7588], ["W", "1a", 0.4084, 0.2889, 0.7383], ["W", "1a", 0.6375, 0.7978, 0.2682], ["W", "1a", 0.6436, 0.3023, 0.2456], ["W", "1a", 0.8963, 0.7749, 0.763], ["W", "1a", 0.8976, 0.2801, 0.7365], ["O", "1a", 0.0208, 0.7494, 0.5039], ["O", "1a", 0.0237, 0.3436, 0.4967], ["O", "1a", 0.1285, 0.5557, 0.206], ["O", "1a", 0.1382, 0.2467, 0.7668], ["O", "1a", 0.1386, 0.8648, 0.766], ["O", "1a", 0.1614, 0.055, 0.3009], ["O", "1a", 0.2589, 0.8765, 0.0099], ["O", "1a", 0.2975, 0.236, 0.0008], ["O", "1a", 0.3322, 0.5447, 0.7977], ["O", "1a", 0.3975, 0.3472, 0.2468], ["O", "1a", 0.4063, 0.7766, 0.2268], ["O", "1a", 0.4631, 0.0483, 0.7082], ["O", "1a", 0.5162, 0.752, 0.5047], ["O", "1a", 0.5222, 0.3392, 0.4966], ["O", "1a", 0.5808, 0.0527, 0.2947], ["O", "1a", 0.6242, 0.7811, 0.7952], ["O", "1a", 0.651, 0.3444, 0.7429], ["O", "1a", 0.7049, 0.5536, 0.2084], ["O", "1a", 0.7466, 0.2342, 0.9946], ["O", "1a", 0.776, 0.8774, 0.0055], ["O", "1a", 0.8769, 0.0458, 0.6992], ["O", "1a", 0.8939, 0.8545, 0.2535], ["O", "1a", 0.9118, 0.2511, 0.2181], ["O", "1a", 0.9164, 0.5423, 0.8014]], "relaxed_in": "r²SCAN+U (U = 3 eV on W)", "starting_structure": "a calculated one from the Materials Project"}, "values": {"filled_shells": {"W 5d": {"electrons_per_atom": 3.1, "centre_eV": -6.47, "lower_mark_eV": -8.8, "upper_mark_eV": -1.8}, "O 2p": {"electrons_per_atom": 4.9, "centre_eV": -5.34, "lower_mark_eV": -8.2, "upper_mark_eV": -3.3}}, "states_at_the_fermi_level_per_eV_per_atom": 0.092, "mean_states_per_eV_per_atom_in_ranges_from_the_fermi_level": {"−1.5 to 0 eV": 0.078, "−0.3 to 0 eV": 0.084, "0 to 0.3 eV": 0.13, "0 to 1.5 eV": 0.28}, "shares_at_the_fermi_level_percent": {"W 5d": 79, "O 2p": 19, "the rest": 2}, "states_at_the_fermi_level_per_eV_per_atom_of_its_element": {"W 5d": 0.31, "O 2p": 0.025}}, "ground_state": {"method": "r²SCAN+U", "program": "our DFT code", "energy_above_hull_meV_per_atom": 97, "magnetic_order": "ferrimagnetic"}, "notes_on_the_results": {"notes": ["Within 1.5 eV of the Fermi level the density of states, per eV and atom and averaged over about 0.1 eV, is highest (0.47) at the upper end of that range. Unaveraged, it is under 0.002, as in a gap or a very light band, from about −2.61 to −1.16 eV.", "The remaining notes are on the crystal's structure and ground state.", "The crystal's structure is within 0.1 Å of space group Cm.", "The crystal's relaxation began in space group P1 with 17 atoms in the primitive cell, and didn't keep that symmetry.", "Another structure of this formula, one from the Materials Project in space group Pm, lies 18 meV per atom below the crystal.", "The electrons with a U may settle in several states, and this is the lowest that a search found in this cell.", "The ground state's Fermi level lies about 1.1 eV above a gap of about 1.5 eV, with 4 electrons between them for every 34 atoms.", "The crystal comes out as a metal with its U, which suits insulators: a U favours moments, and an order of charges or orbitals that would open a gap can be missed."]}, "run_times": {"this_property": ["Our DFT code, r²SCAN+U single point with density of states (34 atoms, 150 k-points, 810-point k-mesh for the density of states, spin-polarised): 13 min on 16 vCPUs (AMD EPYC)."]}}